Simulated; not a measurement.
{"formula": "NbO2", "space_group": "P4_2/mnm", "property": "orbital make-up of the electronic states", "method": {"name": "r²SCAN, with Löwdin's projections of the states", "program": "our DFT code", "known_error": "In our tests on 61 crystals, our DFT code and VASP agreed within 0.05 eV on a centre and 1 point on a share nine times in ten, but another choice of orbitals often changes a share by 10 to 60% of itself, and typically moves a centre by 0.1 eV, or by 0.3 for an early metal's d and 0.7 for a metal's p."}, "notes": ["Our DFT code projects the states on free atoms' orbitals, made orthogonal by Löwdin's method, and our own script averages over energy, so counts and shares are approximate.", "A shell's centre is the mean energy of the middle 80% of its filled states, over all its element's atoms, and its marks are the means around their 10% and 90% points. Its count includes its share of the bonds, so a formally empty shell has one too.", "What a shell has below the lowest energy that is counted, as in the 2s bands of N, O and F, is left out, so its count can be short.", "Energies are from the Fermi level, and states are counted down to −12 eV. A shell may have gaps between its marks, so its centre is a mean and needn't be a level. Weight in a distant band can pull a mark far out, and the centre too.", "Densities of states are of both spins, and are converged to about 5%, except beside narrow peaks and in dips. Those at the Fermi level are averaged over about 0.1 eV, so beside a steep edge they take in its tail.", "The rest of the states lies in shells that aren't named, such as most elements' outer s, or in no orbital, as between the atoms. Most metals' empty p shells aren't projected on, so their neighbours' counts and shares take in part of that weight.", "The remaining notes are on the crystal's structure and ground state.", "A real form can lie above another if it is made at high pressure or temperature. DFT can also misrank two forms, as r²SCAN puts rutile above anatase, and hcp Co above bcc."], "values": {"filled_shells": {"Nb 4d": {"electrons_per_atom": 2.8, "centre_eV": -5.14, "lower_mark_eV": -8.0, "upper_mark_eV": -0.3}, "O 2p": {"electrons_per_atom": 4.9, "centre_eV": -5.7, "lower_mark_eV": -7.8, "upper_mark_eV": -4.0}}, "states_at_the_fermi_level_per_eV_per_atom": 0.48, "mean_states_per_eV_per_atom_in_ranges_from_the_fermi_level": {"−1.5 to 0 eV": 0.22, "−0.3 to 0 eV": 0.38, "0 to 0.3 eV": 0.53, "0 to 1.5 eV": 0.54}, "shares_at_the_fermi_level_percent": {"Nb 4d": 86, "O 2p": 12, "the rest": 2}, "states_at_the_fermi_level_per_eV_per_atom_of_its_element": {"Nb 4d": 1.24, "O 2p": 0.087}}, "structure": {"cell": {"a": 4.94, "c": 2.895}, "sites": [["Nb", "2a", 0, 0, 0], ["O", "4f", 0.2873, 0.2873, 0]], "relaxed_in": "r²SCAN", "starting_structure": "a calculated one from the Materials Project"}, "ground_state": {"method": "r²SCAN", "program": "our DFT code", "energy_above_hull_meV_per_atom": 51, "magnetic_order": "none"}, "notes_on_the_results": {"notes": ["Within 1.5 eV of the Fermi level the density of states, per eV and atom and averaged over about 0.1 eV, is highest (0.77) at +1.35 eV. Within 1.5 eV of the Fermi level it is lowest (0.035) at the lower end of that range.", "The remaining notes are on the crystal's structure and ground state.", "The crystal lies 51 meV per atom above another structure of this formula, one from the Materials Project in space group I4_1/a."]}, "run_times": {"this_property": ["Our DFT code, r²SCAN single point with density of states, 2 runs (6 atoms, 3,887-point k-mesh for the density of states, spin-polarised): 9 s (588 k-points) and 13 s (2,178 k-points) on 16 vCPUs (AMD EPYC)."]}}